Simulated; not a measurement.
{"formula": "MnRh2Se4", "space_group": "Fd-3m", "property": "band gap", "method": {"name": "HSE06, without phonons or spin–orbit coupling", "program": "dft", "known_error": "In our tests on 44 magnetic insulators of 3d metals, HSE06 missed the measured gap, mostly an edge of absorption, by 0.7 eV on average, and was usually too wide."}, "notes": ["HSE06's band edges were sought on its k-mesh, at points where the ground state's bands lie at or near their edges, and where its own levels pointed to a narrower gap. So a place that symmetry doesn't fix is usually taken from those bands, and is only rough.", "Coordinates of k are in the reciprocal axes of the conventional cell.", "The remaining notes are on the crystal's structure and ground state.", "r²SCAN can choose the wrong magnetic order, or give one to a crystal that really has none."], "values": {"band_gap_eV": 1.45, "gap_type": "indirect", "valence_top_at": "near k = (0.67, 0, 0)", "conduction_bottom_at": "X", "least_direct_gap_eV": 1.53, "least_direct_gap_at": "X"}, "structure": {"origin_choice": 2, "cell": {"a": 10.517}, "sites": [["Mn", "8a", 0.125, 0.125, 0.125], ["Rh", "16d", 0.5, 0.5, 0.5], ["Se", "32e", 0.2632, 0.2632, 0.2632]], "relaxed_in": "r²SCAN", "starting_structure": "a calculated one from the Alexandria database"}, "ground_state": {"method": "r²SCAN", "program": "dft", "energy_above_hull_meV_per_atom": 0, "band_gap_eV": 0.69, "magnetic_order": "antiferromagnetic"}, "notes_on_the_results": {"notes": ["At their nearest, the two edges' k-points lie 0.20 Å⁻¹ apart."]}, "run_times": {"this_property": ["HSE06 single point with band energies (14 atoms, 3×3×3 k-mesh, bands at 3 k-points, spin-polarised): 85 s on 16 vCPUs (AMD EPYC)."]}}